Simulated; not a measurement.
{"formula": "LaTa7O19", "space_group": "P-6c2", "property": "core-level binding energy in X-ray photoemission", "of": {"line": "Ta 4f7/2"}, "method": {"name": "HSE06 without the valence electrons' spin–orbit coupling, with a core electron taken out of one atom in a supercell of 162 atoms, and the valence electrons relaxed (ΔSCF)", "program": "dft", "known_error": "In our tests without moments, this calculation in HSE06 put 15 measured lines of elements past Ti too low by 0.4 to 2.8 eV, so only differences between one element's crystals should be set against measurements."}, "notes": ["The hole leaves the supercell charged. The DFT code adds 0.26 eV for its periodic images, with the electrons' permittivity of 5.0 to 5.3 that it gives in r²SCAN.", "Counted from the valence band's top, an energy tells as much of that top as of the atom's charge, and a spectrum that is counted from the Fermi level would lie higher.", "By the DFT code's own estimate, its PAW data for the atom with the hole could move these energies by up to 0.25 eV.", "The sites of Ta are numbered as the structure lists them, and a value without a site is the mean over its atoms.", "The energies are the calculation's own, with no measured line to set their scale. In the supercell, the DFT code's search for a lower state of the electrons was off. Satellites, vibrations and surfaces are left out.", "The remaining notes are on the crystal's structure and ground state.", "In a wide-gap oxide of Ti, V, Nb, Ta, Mo or W, the gap in r²SCAN is typically 0 to 15% below the measured edge of absorption, by our tests.", "With spin–orbit coupling a gap in r²SCAN is usually too narrow, so it needn't be nearer the real one than the gap without."], "caution": "The crystal's structure or ground state is in some doubt; see the notes after the results.", "structure": {"cell": {"a": 6.243, "c": 20.029}, "sites": [["La", "2a", 0, 0, 0], ["Ta", "2c", "1/3", "2/3", 0], ["Ta", "12l", 0.0265, 0.3351, 0.1563], ["O", "4g", 0, 0, 0.1327], ["O", "4h", "1/3", "2/3", 0.1681], ["O", "6k", 0.0425, 0.2905, 0.25], ["O", "12l", 0.0977, 0.3888, 0.0575], ["O", "12l", 0.4206, 0.0877, 0.6538]], "relaxed_in": "r²SCAN", "starting_structure": "a calculated one from the Materials Project"}, "values": {"binding_energy_from_the_valence_band_top_eV": 22.8, "binding_energy_from_the_valence_band_top_by_site_eV": {"Ta1": 22.76, "Ta2": 22.81}, "counted_from": "the valence band's top"}, "ground_state": {"method": "r²SCAN", "program": "dft", "energy_above_hull_meV_per_atom": 0, "magnetic_order": "none"}, "notes_on_the_results": {"notes": ["The same calculation in plain r²SCAN gives a mean of 23.89 eV. Part of that difference is the core's own, and alike in all of the element's crystals.", "The remaining notes are on the crystal's structure and ground state.", "The ground state's band edges weren't searched for again with spin–orbit coupling, so its gap with that may be too wide."]}, "run_times": {"this_property": ["HSE06 single point (54 atoms, 12 k-points): 73 s on 16 vCPUs (AMD EPYC).", "r²SCAN DFPT permittivity and Born charges with their ground state (54 atoms, 32 k-points, further k-points of its own for the field's response): 53 s on 16 vCPUs (AMD EPYC).", "pydefect, image-charge correction: 2 s on 4 vCPUs (AMD EPYC).", "HSE06 ΔSCF core-level binding energy from a ground state and a spin-polarised core-hole run, 2 runs (162 atoms, 4 k-points): 25 min to 2.9 h each on 32 vCPUs.", "r²SCAN single point (54 atoms, 12 k-points): 13 s on 4 vCPUs (AMD EPYC).", "r²SCAN ΔSCF core-level binding energy from a ground state and a spin-polarised core-hole run, 2 runs (162 atoms, 4 k-points): 2.6 to 7.6 min each on 16 vCPUs (AMD EPYC).", "Together these used 109 vCPU-hours."]}}